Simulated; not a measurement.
{"formula": "NbTe2", "space_group": "P6_3/mmc", "property": "one free layer's structure and bands, and the energy to peel it off the crystal", "method": {"name": "r²SCAN+rVV10, with HSE06 for the gap that is marked so", "program": "dft", "known_error": "Layers with moments or a Hubbard U are all but untested against measurement, and in our tests of r²SCAN+rVV10 on others its exfoliation energies lay within the wide scatter of measurements for three crystals and 35% under the one measurement for a fourth, the gaps of 11 monolayers were on average a fifth narrower than tunnelling spectra give on a substrate (which itself narrows them), and the ionisation energies of three dichalcogenides were within 0.15 eV of the usual values on a substrate, so that with the narrow gaps their affinities came out 0.4 to 0.6 eV too large, while wide-gap BN's ionisation energy was 1.5 eV too small. Those tests were all without HSE06."}, "notes": ["The layer's other figures leave out spin–orbit coupling.", "The free layer keeps the order of spins that it has within the crystal, and no other was tried.", "The shortest contact between the crystal's layers is Te–Te.", "The layer was relaxed with about 14 Å of vacuum between its images, keeping its symmetry, and wasn't tested for distortions or unstable vibrations. Its cell is converged to about 0.3% by its stress, with any steps made between relaxations in fixed cells.", "The space group and the ground state are the bulk crystal's, as are the sizes of the errors in the later notes, though their warnings about the method hold for the layer too.", "The remaining notes are on the crystal's structure and ground state.", "r²SCAN+rVV10 can give a metal moments that are too large, or that the real one lacks, and can choose the wrong order."], "caution": "Some of these results are doubtful; see the notes after them.", "values": {"exfoliation_energy_meV_per_Å2": 22.3, "exfoliation_energy_meV_per_atom": 88, "layer_band_gap_eV": 0.09, "layer_gap_is_direct": false, "layer_least_direct_gap_within_one_spin_eV": 0.69, "layer_valence_top_at": "K", "layer_conduction_bottom_at": "a point 0.8 of the way from Γ to M", "layer_band_gap_hse06_eV": 0.41, "layer_band_gap_with_spin_orbit_eV": 0.0, "layer_ionisation_energy_eV": 5.19, "layer_electron_affinity_eV": 5.1, "layer_magnetic_order": "ferromagnetic", "layer_net_moment_μB_per_formula_unit": 1.0, "layer_thickness_between_outermost_nuclei_Å": 3.66, "layer_strain_when_freed_percent": 0.0, "layer_spacing_in_the_crystal_Å": 7.04, "shortest_contact_between_layers_Å": 4.01}, "structure": {"free_layer": {"layer_group_in_its_standard_setting": "p-6m2", "cell": {"a": 3.702, "b": 3.702, "gamma": 120.0}, "columns": ["element", "x", "y", "height_Å", "moment_within_its_sphere_μB"], "atoms": [["Nb", 0.3333, 0.6667, 0.0, 0.69], ["Te", 0.0, 0.0, -1.829, -0.02], ["Te", 0.0, 0.0, 1.829, -0.02]], "relaxed_in": "r²SCAN+rVV10"}, "bulk_crystal": {"cell": {"a": 3.702, "c": 14.075}, "sites": [["Nb", "2c", "1/3", "2/3", 0.25], ["Te", "4f", "1/3", "2/3", 0.6204]], "relaxed_in": "r²SCAN+rVV10", "starting_structure": "a guess, made by putting other elements into another crystal's structure, and relaxing or resizing it with learned potentials"}}, "ground_state": {"method": "r²SCAN+rVV10", "program": "dft", "energy_above_hull_meV_per_atom": 0, "magnetic_order": "ferromagnetic", "kind_of_order_is_decided_in_this_method": false}, "notes_on_the_results": {"notes": ["The edges of the layer's gap belong to opposite spins.", "Where the edges lie is less sure than the gap, since other valleys may come close.", "In HSE06, by the DFT code, at the same positions and without spin–orbit coupling, the layer's gap is 0.41 eV. The crystal's gap in HSE06 is zero.", "In the DFT code's r²SCAN+rVV10, the layer's gap is none, or under 0.05 eV, with spin–orbit coupling and 0.09 eV without. The run with the coupling was started with the spins along the layer's normal. The coupling may have inverted the bands, which wasn't tested.", "r²SCAN can give a metal moments that the real one lacks, so the layer's may be false, and so may the gap that it has with them.", "The remaining notes are on the crystal's structure and ground state.", "The magnetic order is undecided, since the lowest states are too close to rank with confidence."]}, "run_times": {"this_property": ["r²SCAN+rVV10 single point, 5 runs (6 atoms, 1,125 k-points, spin-polarised): 8 to 49 s each on 16 vCPUs (AMD EPYC), summing to 1.8 min.", "r²SCAN+rVV10 single point, 2 runs (3 atoms, 225 k-points, spin-polarised, cell with vacuum): 26 to 32 s each on 4 vCPUs (Intel Xeon).", "r²SCAN+rVV10 relaxation in a fixed cell (3 atoms, 225 k-points, spin-polarised, cell with vacuum, 4 steps): 29 s on 4 vCPUs (Intel Xeon).", "r²SCAN+rVV10 single point with band energies, 2 runs (3 atoms, 225 k-points, bands at 110 k-points, spin-polarised, cell with vacuum): 10 s each on 16 vCPUs (AMD EPYC).", "r²SCAN+rVV10 single point with band energies, 5 runs (3 atoms, spin-polarised, cell with vacuum): from 17 s (162 k-points, bands at 14 k-points) to 50 s (225 k-points, bands at 47 k-points) on 4 vCPUs, summing to 2.2 min.", "HSE06 single point with band energies, 3 runs (spin-polarised): from 17 s (3 atoms, 72 k-points, bands at 2 k-points, cell with vacuum) to 31 s (6 atoms, 128 k-points, bands at 3 k-points) on 16 vCPUs (AMD EPYC), summing to 79 s.", "PBEsol+U single point, 5 runs (16 k-points, spin-polarised): from 5 s (3 atoms, cell with vacuum) to 6 s (6 atoms) on 4 vCPUs, summing to 26 s.", "HSE06 single point (3 atoms, 72 k-points, spin-polarised, cell with vacuum): 15 s on 16 vCPUs (AMD EPYC).", "PBEsol+U search for the lowest filling of the orbitals (6 atoms, 16 k-points, spin-polarised, light settings): 11 s on 4 vCPUs (Intel Xeon).", "r²SCAN+rVV10+SOC single point with band energies (3 atoms, 162 k-points, bands at 14 k-points, cell with vacuum): 42 s on 4 vCPUs (Intel Xeon).", "Together these used 79 vCPU-minutes."]}}